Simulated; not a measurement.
{"formula": "Ru2Ge3", "space_group": "P-4c2", "property": "the paramagnet's gap, local moments and mass enhancement, from its d electrons' repulsion", "method": {"name": "DFT+DMFT, starting from the crystal as relaxed in r²SCAN", "program": "w2dynamics 1.1.5; Quantum ESPRESSO 7.5; TRIQS 4.0.2", "settings": {"double_counting": "fixed", "kelvin": 600, "anion_u": true}, "run_in": "r²SCAN+DMFT at 600 K with a fixed double counting", "by_quantity": ["band gap: r²SCAN+DMFT at 600 K with a fixed double counting, paramagnetic"], "in_general": "Dynamical mean-field theory solves open d shells' density–density repulsion by quantum Monte Carlo, without magnetic order, spin–orbit coupling or correlations between atoms. It starts from DFT, with a fixed U lowering anions' p levels. U is from linear response (±0.5 eV), and J 70% of the atom's. Gaps are mostly within 1 eV of measurement (Fe₂O₃'s is nearly doubled), γ within about threefold. Some Mott insulators stay metallic. Its bands are r²SCAN's, or PBEsol's if that loop fails, lets a d count run away or loses a high spin. In our tests its gaps on r²SCAN's and PBEsol's bands differed by up to about 0.8 eV, either way. On r²SCAN's its γ was lower in 9 of 10 metals, typically by 15%, and so further below measurement in 8. On r²SCAN's bands over a third of the high-spin oxides of Mn, Fe and Co didn't settle, and so got no values. On PBEsol's, the fluoride MnF₂'s gap is 2 to 4 eV too narrow. Quantum ESPRESSO gives the bands and U. TRIQS gives the orbitals and lattice sums, and w2dynamics the Monte Carlo, which TRIQS repeats. Our own scripts run the loop, fit the self-energy, and derive gaps, masses and γ.", "caveats": ["A broad band may give none, though it holds many states. The gap is found from a self-energy that is continued from imaginary frequencies, so gaps that differ by under about 0.4 eV may differ only by noise.", "Hund's coupling, the double counting and the use of a U on anions were chosen here to suit measured gaps, masses and heat capacities, perhaps including this crystal's."]}, "values": {"paramagnet's_state_by_DMFT_(insulator_semimetal_bad_metal_damped_metal_or_Fermi_liquid)": "insulator", "paramagnet's_gap_by_DMFT_in_eV": 0.5, "magnetic_ions'_share_of_the_states_at_the_poorer_edge_of_the_gap_by_DMFT_taken_as_0_if_there_is_no_gap_or_a_wide_band_sets_it_in_%": 0, "mass_enhancement_by_DMFT": null, "electronic_heat_capacity_coefficient_γ_by_DMFT_per_formula_unit_in_mJ/(mol_K²)": null, "paramagnet's_largest_lasting_local_moment_along_one_axis_by_DMFT_in_μB": 0.0, "largest_instantaneous_local_moment_along_one_axis_by_DMFT_in_μB": 1.46}, "structure": {"cell": {"a": 5.736, "c": 9.278}, "sites": [["Ru", "2a", 0, 0, 0.25], ["Ru", "2d", 0.5, 0.5, 0], ["Ru", "4i", 0, 0.5, 0.1233], ["Ge", "4e", 0.3265, 0.3265, 0.25], ["Ge", "8j", 0.1517, 0.2823, 0.9143]], "relaxed_in": "r²SCAN", "starting_structure": "a calculated one from the Materials Project"}, "notes_on_the_results": {"notes": ["DFT+DMFT of the paramagnet at 600 K, by w2dynamics and TRIQS on Quantum ESPRESSO's r²SCAN bands without spin (with a GGA's pseudopotentials). The d shells have U from linear response in PBEsol and J at 70% of the free atom's: 4.7 and 0.62 eV for Ru1; 4.8 and 0.62 eV for Ru2; 4.8 and 0.62 eV for Ru3. The double counting is fixed at the bands' own d counts, which holds the shells near those, in place of the density's feedback.", "The paramagnet is an insulator, with a gap of 0.5 eV, where the bands have a gap of 0.6 eV. A wide band with few states sets that gap. The main bodies of states begin 1.0 eV apart, and are 19% Ru1 d, 18% Ru2 d and 39% Ru3 d on the filled side and 12% Ru1 d, 20% Ru2 d and 32% Ru3 d on the empty one.", "Ru1's d shell holds 7.62 electrons with its share of the bonds (7.57 in the bands), and that number fluctuates by ±0.96. Electrons in each orbital (x and y lie about along the site's four shortest bonds): eg (dx²−y²) 1.35; eg (dz²) 1.52; t₂g 1.63; t₂g (dxy) 1.72; t₂g 1.40.", "Ru1's moment is 1.43 μB at any instant, as a root mean square along one axis, and 0.00 μB of that lasts rather than being screened. Its d states peak at about −2.4, −1.2 and +0.9 eV from the middle of the gap.", "Ru2's d shell holds 7.55 electrons with its share of the bonds (7.50 in the bands), and that number fluctuates by ±0.96. Electrons in each orbital (x lies along a, and z at right angles to a and b): dxz and dyz 1.50 × 2; dz² 1.50; dxy 1.67; dx²−y² 1.38.", "Ru2's moment is 1.46 μB at any instant, as a root mean square along one axis, and 0.02 μB of that lasts rather than being screened. Its d states peak at about −2.7, −1.2 and +0.7 eV from the middle of the gap.", "Ru3's d shell holds 7.60 electrons with its share of the bonds (7.55 in the bands), and that number fluctuates by ±0.96. Electrons in each orbital (x lies along a, and z at right angles to a and b): mixed 1.40; mixed 1.51; mixed 1.60; mixed 1.70; dx²−y² 1.38.", "Ru3's moment is 1.44 μB at any instant, as a root mean square along one axis, and 0.00 μB of that lasts rather than being screened. Its d states peak at about −2.5, −1.2 and +0.8 eV from the middle of the gap. Peaks that lie over 1 eV away are rough, and may merge. A broad band may give none, though it holds many states. The gap is found from a self-energy that is continued from imaginary frequencies, so gaps that differ by under about 0.4 eV may differ only by noise."]}, "run_times": {"this_calculation": ["Quantum ESPRESSO, DFPT@PBEsol linear-response Hubbard U with its ground state (20 atoms, 3 perturbed atoms, coarse k- and q-meshes): 31 min on 16 vCPUs (AMD EPYC)."]}}